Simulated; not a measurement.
{"material": "Ce(001) on Ti₂N(111) (anti-rutile structure)", "family": "metal films on conducting carbides and nitrides", "design": {"metal": "Ce(001)", "substrate": "Ti2N(111)"}, "interface": "Ce(001) on Ti₂N(111) (anti-rutile structure)", "metal_structure": "fcc", "model": "A clean film on a clean face, at 0 K. It is strained to a common cell with at least six of its atoms to a layer, and never to a smaller one or a multiple of that, even where the two lattices match, so it usually meets the face at many different sites. The work of adhesion is the work to part them, or twice the metal's surface energy if that is less. The contact angle follows from it by the Young–Dupré equation.", "method": "r²SCAN+rVV10 with PAW at 450 eV, in the DFT code. The learned potential PET-MAD searched for the face's reconstruction and the film's placing, and DFT relaxed the lowest that it found, with the ceramic's lower half held and the film's outer layers rigid. There is no dipole correction. Each material's crystal and surface energy, and an insulator's band edges, were calculated once beforehand, and aren't among this design's timed runs.", "check_against_measurements": {"summary": "The work of adhesion was compared with published wetting, mostly read at second hand (Samsonov 1980, Xiao 1996, Nicholas 1998, Frage 2002, and others). Nearly all is of liquid drops, whose works were divided by 0.78, the median ratio of the liquids' measured tensions to the calculated surface energies. Only six pairs on these crystals were scored, too few for a verdict. Changes between Ag, Cu, Co and Ni on TiN were 0.89 J/m² off, against 1.68 for predicting none. The one change of substrate was 2.7 J/m² off, against a single doubtful angle for Co on ZrN, so the least change is supported only for a change of metal. On TiN and TiC, Ag, Cu, Co and Sn came out 0.5 to 1.2 J/m² too high. Pairs that reacted in the laboratory or were disputed were left out, though some are allowed here, such as Co on TiC. The angle was not scored, and the height is unchecked. Those six are all on the rock salt structure. Two that were found later, Cu on Mo₂C and Ag on Ti₂SnC, were missed by 0.1 and 0.2 J/m². The second was calculated to wet fully, so its value is just twice silver's surface energy. The other structures are unchecked, as are films of Sb, Bi and compounds.", "properties": {"work of adhesion": {"bar": "missed, with an error in a change of 1.30 J/m² where at most 0.45 was allowed, on 4 independent changes where 8 were needed", "least_change_taken_as_resolved": "1.5 J/m²"}}}, "caution": "Some of these results are doubtful; see the notes after them.", "work_of_adhesion_J_per_m2": 2.32, "work_to_part_J_per_m2": 2.32, "work_to_part_before_sides_relax_J_per_m2": 2.68, "work_to_part_by_PET_MAD_J_per_m2": 2.13, "given_back_as_sides_relax_J_per_m2": {"film": 0.29, "ceramic": 0.07}, "contact_angle_degrees": 54, "metal_surface_energy_J_per_m2": 1.46, "ceramic_surface_energy_mean_of_both_faces_J_per_m2": 2.54, "first_layer_above_highest_ceramic_atom_angstrom": 2.45, "first_layer_to_nearest_ceramic_atom": {"Ce–Ti": {"least_angstrom": 2.96, "mean_angstrom": 3.13, "film_atoms": 6, "film_atoms_near_the_least": 6, "near_means_within_angstrom": 0.35}, "Ce–N": {"least_angstrom": 2.51, "mean_angstrom": 3.06, "film_atoms": 6, "film_atoms_near_the_least": 3, "near_means_within_angstrom": 0.35}}, "in_the_top_angstrom_of_a_cell_of_the_bare_face": "2 N and 4 Ti", "area_angstrom2": 64.2, "film_principal_strains": [0.0659, -0.0596], "angle_as_laid_between_film_shortest_in_plane_bond_and_face_shortest_repeat_degrees": 37.1, "k_mesh": [4, 3, 1], "crystals": ["Ti₂N is indexed in P42/mnm, with a = 4.925 Å, c = 3.019 Å, as DFT relaxed it. It started from the Crystallography Open Database's entry 1100031, which PET-MAD relaxed first."], "structure_relaxed_by_PET_MAD": {"cell_angstrom": [[-4.199, 5.557, 0.0], [-7.354, -5.557, 0.0], [0.0, 0.0, 27.84]], "elements": ["Ti", "Ti", "Ti", "Ti", "Ti", "Ti", "N", "N", "Ti", "Ti", "N", "N", "Ti", "Ti", "N", "N", "Ti", "Ti", "Ti", "Ti", "Ti", "Ti", "N", "N", "Ti", "Ti", "Ti", "Ti", "Ti", "Ti", "N", "N", "Ti", "Ti", "N", "N", "Ti", "Ti", "Ti", "Ti", "Ti", "Ti", "N", "N", "Ti", "Ti", "N", "N", "Ce", "Ce", "Ce", "Ce", "Ce", "Ce", "Ce", "Ce", "Ce", "Ce", "Ce", "Ce", "Ce", "Ce", "Ce", "Ce", "Ce", "Ce", "Ce", "Ce", "Ce", "Ce", "Ce", "Ce"], "positions_angstrom": [[-2.825, 2.21, 5.558], [-8.602, 2.21, 5.558], [-7.257, -2.943, 5.78], [-5.68, 2.614, 5.78], [-9.037, -0.633, 5.756], [-3.261, -0.633, 5.756], [-4.451, 1.003, 5.5], [-6.029, -4.554, 5.5], [-6.088, -0.209, 5.914], [-0.312, -0.209, 5.914], [-8.931, -2.378, 6.795], [-3.154, -2.378, 6.795], [-4.391, 1.049, 7.736], [-5.968, -4.508, 7.736], [-6.059, -0.206, 7.95], [-0.282, -0.206, 7.95], [-1.505, 1.461, 7.94], [-7.281, 1.461, 7.94], [-3.228, 3.717, 7.915], [-4.805, -1.84, 7.915], [-7.709, -1.424, 8.15], [-1.933, -1.424, 8.15], [-3.155, 1.981, 9.091], [-4.732, -3.576, 9.091], [-5.906, -0.22, 10.008], [-0.134, -0.214, 10.017], [-3.018, 0.368, 10.4], [-8.78, 0.365, 10.4], [-4.872, 2.503, 10.135], [-6.448, -3.065, 10.148], [-7.611, -1.365, 10.256], [-1.844, -1.355, 10.245], [-9.356, -2.486, 10.432], [-3.59, -2.467, 10.39], [-4.878, 0.903, 11.356], [-6.444, -4.66, 11.38], [-7.47, -1.44, 12.318], [-5.93, 4.118, 12.293], [-10.192, -0.708, 12.558], [-4.496, -0.714, 12.564], [-8.245, -4.268, 12.344], [-6.66, 1.356, 12.297], [-9.226, -2.489, 12.594], [-3.49, -2.46, 12.554], [-3.671, 2.05, 12.646], [-5.217, -3.516, 12.658], [-8.367, 0.297, 12.668], [-2.662, 0.281, 12.659], [-5.92, -1.951, 15.394], [-2.581, 0.136, 15.193], [-9.002, -2.754, 15.109], [-8.019, 0.435, 15.19], [-5.639, 2.116, 15.15], [-11.388, -0.3, 15.158], [-8.549, -1.262, 17.453], [-5.869, 0.621, 17.455], [-3.69, 2.527, 17.731], [-6.556, -4.105, 17.254], [-4.037, -2.274, 17.513], [-1.672, -0.283, 17.714], [-6.21, -1.801, 20.03], [-3.759, 0.051, 20.03], [-8.661, -3.653, 20.03], [-8.31, 0.977, 20.03], [-5.858, 2.83, 20.03], [-10.761, -0.875, 20.03], [-8.486, -1.338, 22.34], [-6.034, 0.514, 22.34], [-3.583, 2.366, 22.34], [-6.386, -4.116, 22.34], [-3.935, -2.264, 22.34], [-1.483, -0.412, 22.34]]}, "structure_relaxed_by_DFT": {"cell_angstrom": [[-4.199, 5.557, 0.0], [-7.354, -5.557, 0.0], [0.0, 0.0, 27.84]], "elements": ["Ti", "Ti", "Ti", "Ti", "Ti", "Ti", "N", "N", "Ti", "Ti", "N", "N", "Ti", "Ti", "N", "N", "Ti", "Ti", "Ti", "Ti", "Ti", "Ti", "N", "N", "Ti", "Ti", "Ti", "Ti", "Ti", "Ti", "N", "N", "Ti", "Ti", "N", "N", "Ti", "Ti", "Ti", "Ti", "Ti", "Ti", "N", "N", "Ti", "Ti", "N", "N", "Ce", "Ce", "Ce", "Ce", "Ce", "Ce", "Ce", "Ce", "Ce", "Ce", "Ce", "Ce", "Ce", "Ce", "Ce", "Ce", "Ce", "Ce", "Ce", "Ce", "Ce", "Ce", "Ce", "Ce"], "positions_angstrom": [[-2.825, 2.21, 5.558], [-8.602, 2.21, 5.558], [-7.257, -2.943, 5.78], [-5.68, 2.614, 5.78], [-9.037, -0.633, 5.756], [-3.261, -0.633, 5.756], [-4.451, 1.003, 5.5], [-6.029, -4.554, 5.5], [-6.088, -0.209, 5.914], [-0.312, -0.209, 5.914], [-8.931, -2.378, 6.795], [-3.154, -2.378, 6.795], [-4.391, 1.049, 7.736], [-5.968, -4.508, 7.736], [-6.059, -0.206, 7.95], [-0.282, -0.206, 7.95], [-1.505, 1.461, 7.94], [-7.281, 1.461, 7.94], [-3.228, 3.717, 7.915], [-4.805, -1.84, 7.915], [-7.709, -1.424, 8.15], [-1.933, -1.424, 8.15], [-3.155, 1.981, 9.091], [-4.732, -3.576, 9.091], [-5.929, -0.211, 10.004], [-0.142, -0.2, 10.02], [-3.047, 0.329, 10.361], [-8.804, 0.335, 10.368], [-4.867, 2.489, 10.134], [-6.428, -3.067, 10.161], [-7.618, -1.379, 10.24], [-1.84, -1.364, 10.232], [-9.338, -2.525, 10.406], [-3.552, -2.52, 10.378], [-4.86, 0.876, 11.346], [-6.428, -4.665, 11.382], [-7.511, -1.471, 12.306], [-5.925, 4.11, 12.277], [-10.225, -0.742, 12.563], [-4.498, -0.784, 12.54], [-8.221, -4.292, 12.385], [-6.629, 1.307, 12.321], [-9.244, -2.522, 12.547], [-3.441, -2.512, 12.568], [-3.67, 2.008, 12.632], [-5.202, -3.56, 12.679], [-8.385, 0.262, 12.628], [-2.669, 0.252, 12.598], [-5.998, -1.811, 15.206], [-2.837, 0.204, 15.098], [-9.006, -2.757, 15.07], [-7.915, 0.342, 15.106], [-5.893, 2.455, 15.038], [-11.343, -0.163, 15.246], [-8.374, -1.451, 17.532], [-6.26, 0.882, 17.5], [-3.992, 2.792, 17.535], [-6.356, -4.286, 17.484], [-4.277, -1.938, 17.517], [-1.822, -0.006, 17.586], [-6.257, -1.79, 19.821], [-3.806, 0.062, 19.821], [-8.708, -3.643, 19.821], [-8.356, 0.988, 19.821], [-5.905, 2.84, 19.821], [-10.808, -0.864, 19.821], [-8.532, -1.327, 22.131], [-6.081, 0.525, 22.131], [-3.63, 2.377, 22.131], [-6.433, -4.106, 22.131], [-3.982, -2.254, 22.131], [-1.53, -0.401, 22.131]]}, "notes_on_the_results": {"warnings": ["The first layer's atoms have moved sideways against one another by 0.7 Å in rms, so that layer has turned or rearranged under the rest of the film, and the results are for that structure. In PET-MAD this placing takes 2.13 J/m² to part, against a median of 2.11 for all 16."]}, "run_times": ["search of a film's placings with PET-MAD (72 atoms): 47 s on 16 vCPUs (AMD EPYC).", "r²SCAN+rVV10 relaxation of a slab, 5 runs (24 to 72 atoms): 877 to 5,111 s each on 16 vCPUs (AMD EPYC).", "r²SCAN+rVV10 relaxation of a slab, 2 runs (48 atoms): 84 to 112 s each on 16 vCPUs (AMD EPYC)."]}